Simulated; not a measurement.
{"formula": "HfRuAl3", "space_group": "Pm-3m", "property": "plasma frequency and Fermi velocity", "method": {"name": "r²SCAN", "program": "The DFT code and BoltzTraP2 26.3.1", "known_error": "In our tests on 28 metals, its plasma frequencies missed the measured ones by 13% in the median and were mostly too high, most of all in the magnets Fe and FeSn, at 1.7 and 2.6 times the measured."}, "notes": ["BoltzTraP2 interpolated the bands from 44 irreducible k-points. The sums over the Fermi surface are at 300 K, without spin–orbit coupling. The plasma frequency is Drude's, unscreened. All electrons are taken to have one mean free path λ, which isn't calculated. Correlations that make electrons heavier are left out."], "structure": {"cell": {"a": 6.224}, "sites": [["Hf", "3c", 0, 0.5, 0.5], ["Ru", "3d", 0.5, 0, 0], ["Al", "1b", 0.5, 0.5, 0.5], ["Al", "8g", 0.2135, 0.2135, 0.2135]], "relaxed_in": "r²SCAN", "starting_structure": "a calculated one from the Alexandria database"}, "values": {"plasma_frequency_eV": 2.42, "rms_fermi_velocity_1e5_m_per_s": 2.96, "resistivity_times_mean_free_path_1e-16_ohm_m2": 27.5}, "ground_state": {"method": "r²SCAN", "program": "dft", "energy_above_hull_meV_per_atom": 98, "magnetic_order": "none"}, "notes_on_the_results": {"notes": ["On their own k-mesh, these sums have 0.41 states per eV and atom at the Fermi level."]}, "run_times": {"this_property": ["r²SCAN single point with band energies, 2 runs (15 atoms, 256 k-points): 26 s (bands at 28 k-points) and 31 s (bands at 44 k-points) on 4 vCPUs (Intel Xeon).", "r²SCAN single point with band energies (15 atoms, 256 k-points, bands at 320 k-points): 48 s on 16 vCPUs (Intel Xeon).", "BoltzTraP2, band interpolation and Boltzmann transport, 2 runs (15 atoms, 6 bands): 3 s (28 irreducible k-points) and 4 s (44 irreducible k-points) on 4 vCPUs (AMD EPYC).", "Together these used 17 vCPU-minutes."]}}